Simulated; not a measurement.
{"formula": "Sr3Ta2O8", "space_group": "C2/c", "property": "relaxed structure and formation energy", "method": {"name": "r²SCAN", "program": "dft", "known_error": "On oxides and halides in our tests, it missed measured formation enthalpies by 0.07 eV per atom and volumes by 1% on average. Its competing phases and elements may have used any of our builds. Put on one zero, their energies agreed within 0.13 meV per atom in nine of ten, but about one magnetic run in fifty ended in another state."}, "notes": ["A learned potential took the relaxation's first steps, and DFT finished it. No distortion of lower symmetry was looked for, except any that an order of spins or orbitals brings, so the crystal may be unstable against one.", "The values with spin–orbit coupling rest on a further run, with no atom moved. All the others leave it out.", "The hull is built from a list of measured and predicted phases of these elements, in the same method. Most of those were relaxed by a learned potential and then loosely by DFT, which in a few left the potential's cell as it was.", "In our tests the cohesive energies of 22 transition metals missed by 0.4 eV per atom on average, and a compound carries its elements' errors in proportion.", "A label such as Sr1 counts that element's sites, in the structure's order.", "The formation energy is relative to fcc Sr (ferromagnetic in r²SCAN, unlike the real metal; the moments lower that metal by about 8 meV per Sr atom), bcc Ta and O₂ molecules.", "In a wide-gap oxide of Ti, V, Nb, Ta, Mo or W, the gap in r²SCAN is typically 0 to 15% below the measured edge of absorption, by our tests."], "values": {"formation_energy_eV_per_atom": -3.241, "energy_above_hull_meV_per_atom": 68, "cohesive_energy_eV_per_atom": 6.63, "band_gap_eV": 4.46, "gap_is_direct": true, "least_direct_gap_eV": 4.46, "density_g_per_cm3": 6.28, "volume_Å3_per_atom": 15.3, "magnetic_order": "none", "formation_energy_with_spin_orbit_eV_per_atom": -3.238, "band_gap_with_spin_orbit_eV": 4.44, "least_direct_gap_with_spin_orbit_eV": 4.44, "dimensions_of_bonding": 3, "is_polar": false, "nearest_neighbours_Å": {"Ta–O": 1.88, "Sr–O": 2.38}, "neighbours": {"Sr1": "6 O (2 at 2.40, 2 at 2.51 and 2 at 2.55 Å)", "Sr2": "7 O at 2.38 to 2.70 Å", "Ta": "6 O at 1.88 to 2.12 Å", "O1 and O3": "2 Ta at 2.04 to 2.12 Å (101 to 110° apart) and 2 Sr at 2.38 to 2.63 Å", "O2 and O4": "1 Ta at 1.88 to 1.91 Å and 3 Sr at 2.50 to 2.70 Å"}, "shortest_distances_of_other_pairs_Å": {"Ta–Ta": 3.2, "Sr–Ta": 3.55, "Sr–Sr": 3.59}, "lowest_mixture_of_other_formulas": [{"formula": "Sr5Ta4O15", "space_group": "P-3c1", "share_of_atoms": 0.615, "formation_energy_eV_per_atom": -3.329, "structure_is_from": "the Materials Project"}, {"formula": "Sr4Ta2O9", "space_group": "P2_1/c", "share_of_atoms": 0.385, "formation_energy_eV_per_atom": -3.276, "structure_is_from": "Alexandria"}], "energy_above_that_mixture_meV_per_atom": 68}, "structure": {"cell": {"a": 9.884, "b": 9.082, "c": 9.61, "beta": 112.72}, "sites": [["Sr", "4e", 0, 0.2393, 0.25], ["Sr", "8f", 0.1845, 0.0534, 0.0027], ["Ta", "8f", 0.0668, 0.357, 0.6228], ["O", "8f", 0.0467, 0.4499, 0.4134], ["O", "8f", 0.0552, 0.1774, 0.5208], ["O", "8f", 0.1199, 0.2914, 0.8459], ["O", "8f", 0.2311, 0.0886, 0.297]], "relaxed_in": "r²SCAN", "before_relaxation": {"source": "a calculated one from the Alexandria database", "space_group": "C2/c", "cell": {"a": 9.989, "b": 9.139, "c": 9.71, "beta": 112.55}, "sites": [["Sr", "4e", 0, 0.2394, 0.25], ["Sr", "8f", 0.1858, 0.0532, 0.0042], ["Ta", "8f", 0.0664, 0.3566, 0.6219], ["O", "8f", 0.0463, 0.4495, 0.4131], ["O", "8f", 0.0539, 0.1763, 0.5198], ["O", "8f", 0.1194, 0.2908, 0.8453], ["O", "8f", 0.2317, 0.0903, 0.2987]]}}, "notes_on_the_results": {"notes": ["Through its 6 O, Sr1 shares edges with 4 Sr and 2 Ta, and corners with 2 Sr (Sr–O–Sr 114°) and 4 Ta. Through its 7 O, Sr2 shares edges with 4 Sr and 4 Ta, and corners with 3 Sr and 2 Ta. Through its 6 O, Ta shares edges with 5 Sr and 2 Ta, and corners with 4 Sr.", "No moments survive from a start with parallel spins.", "The band gap is direct, at a point near k = (0, 0.42, 0). The valence bands are as high at Γ, to within 0.01 eV. Here k is in the reciprocal axes of the conventional cell."]}, "run_times": {"relaxation_and_ground_state": ["The learned potential PET-MAD, first guess at the structure, which DFT may not use (26 atoms): 11 s on 4 vCPUs (AMD EPYC).", "r²SCAN single point, 2 runs (26 atoms): 10 s (30 k-points, spin-polarised) and 10 s (96 k-points) on 16 vCPUs (AMD EPYC).", "r²SCAN single point (26 atoms, 18 k-points): 10 s on 4 vCPUs (AMD EPYC).", "r²SCAN relaxation (26 atoms, 30 k-points, 5 steps): 13 s on 16 vCPUs (AMD EPYC).", "r²SCAN single point with band energies, 2 runs (26 atoms, 30 k-points): 9 s (bands at 15 k-points) and 17 s (bands at 73 k-points) on 16 vCPUs (AMD EPYC).", "r²SCAN+SOC single point with band energies (26 atoms, 18 k-points, bands at 12 k-points): 20 s on 16 vCPUs (AMD EPYC).", "Together these used 22 vCPU-minutes."]}}